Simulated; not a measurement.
{"formula": "LiLa2ScS5", "space_group": "Cmc2_1", "property": "band gap", "method": {"name": "HSE06, without phonons or spin–orbit coupling, but for the values that name the coupling", "program": "dft", "known_error": "In our tests on 150 semiconductors to which it gave 1 to 4 eV, HSE06 missed the measured gap by 0.3 eV on average, and was up to about 1 eV too narrow in ionic ones."}, "notes": ["Coordinates of k are in the reciprocal axes of the conventional cell."], "values": {"band_gap_eV": 1.61, "gap_type": "indirect", "valence_top_at": "Γ", "conduction_bottom_at": "zone-boundary point k = (0, 1, 0)", "least_direct_gap_eV": 1.7, "least_direct_gap_at": "zone-boundary point k = (0, 1, 0)", "band_gap_with_spin_orbit_eV": 1.59}, "structure": {"cell": {"a": 3.986, "b": 16.471, "c": 11.794}, "sites": [["Li", "4a", 0, 0.0458, 0], ["La", "4a", 0, 0.3711, 0.1614], ["La", "4a", 0, 0.393, 0.7793], ["Sc", "4a", 0, 0.3006, 0.4551], ["S", "4a", 0, 0.0028, 0.6855], ["S", "4a", 0, 0.1427, 0.4644], ["S", "4a", 0, 0.1905, 0.1021], ["S", "4a", 0, 0.2157, 0.8067], ["S", "4a", 0, 0.4458, 0.4031]], "relaxed_in": "r²SCAN", "starting_structure": "a calculated one from the Alexandria database"}, "ground_state": {"method": "r²SCAN", "program": "dft", "energy_above_hull_meV_per_atom": 43, "band_gap_eV": 1.13, "magnetic_order": "none"}, "notes_on_the_results": {"notes": ["The gap with spin–orbit coupling is HSE06's, less the 0.02 eV that the coupling takes from the gap in r²SCAN on this structure."]}, "run_times": {"this_property": ["HSE06 single point with band energies (18 atoms, 81 k-points, bands at 6 k-points): 36 s on 32 vCPUs (Intel Xeon).", "r²SCAN+SOC single point with band energies (18 atoms, 24 k-points, with a search for the band edges over many further k-points): 90 s on 16 vCPUs (Intel Xeon).", "Together these used 43 vCPU-minutes.", "Of these, the runs added for a study of the band edges with spin–orbit coupling (methods run: r²SCAN+SOC) used 24 vCPU-minutes.", "A calculation may also rest on runs that weren't added for it."]}}